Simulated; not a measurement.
{"material": "perovskite SrTiO₃ with 1 Zr for Ti in 4 formula units, as a (001) film at +2% biaxial strain", "wanted": "its permittivity, soft modes and gap, as a capacitor's dielectric", "series": ["perovskite SrTiO₃ with 1 Zr for Ti in 4 formula units, as a (001) film under biaxial strain: the strain changes", "perovskite SrTiO₃ with 1 Zr for Ti in 4 formula units, as a (hkl) film at +2% biaxial strain: the film's plane changes", "perovskite SrTiO₃ with 1 M for Ti in 4 formula units, as a (001) film at +2% biaxial strain: M changes"], "method": "Plane-wave PAW DFT in VASP 6.6.1 (a patched build, r10), at 0 K and without spin, in a neutral periodic cell, Sr₄Ti₃ZrO₁₂. It has a cutoff of 600 eV, mostly the GW potentials, a correction for Pulay stress, and 16 k-points, moved a quarter of a step off Γ. The learned potential PET-MAD searched for distortions from 33 shaken starts, and PBEsol relaxed its lowest 2 minima and went on from the lowest. Each functional relaxed the atoms and the lattice itself, and went on downhill wherever a vibration at Γ was unstable, alone or with a strain, whose stiffness was taken from the learned potential. So only distortions with this cell's period were tried. The film is a bulk cell with no surfaces, which can stretch and shear out of its plane. Its strain is counted from the stress-free cell's lattice in the same functional, made cubic at its own volume, and is positive in tension. Force constants are by central differences: along all 57 directions in PBEsol, and along the soft and polar ones (15 in r²SCAN+rVV10 and 14 in the LDA) in the others, with PBEsol's between the rest. Optical permittivities and Born charges are by perturbation theory, which VASP doesn't have for meta-GGAs. So each permittivity that is labelled r²SCAN+rVV10 has that functional's structure and forces, but PBEsol's optical part and Born charges on that structure. For fields of 1 MV/cm, the atoms are relaxed at fixed strain under the field's forces on their zero-field Born charges, with the symmetry that the field leaves. Gaps are on a finer mesh through Γ. A hybrid's is for the r²SCAN+rVV10 structure, as PBEsol's gap there plus the hybrid's change from it on a coarse mesh. The dielectric-dependent hybrid is PBE0 with its share of exact exchange set to 1 over PBEsol's mean optical permittivity there.", "definitions": "Permittivities are relative and at fixed strain, for one domain with classical ions at 0 K, and have no part from moving walls, hopping defects or carriers. a, b and c are the conventional axes of the ideal perovskite structure, as this cell deforms them. Where it shears them, values along a, b and c are along the three perpendicular directions that lie nearest to them. A mean is a third of the trace. A numerical range is for every force constant being 0.1 eV/Å² stiffer or softer, and a permittivity is given as over a value where a direction that carries a dipole is too flat to resolve. The permittivity between two fields is the change in electric displacement over the change in field, each applied to the relaxed cell. An axis's soft mode is the lowest transverse vibration that gives at least a tenth of the ions' permittivity along it, or else the one that gives most. Where several give about a tenth, a slight change in the forces can change which that is. Even with no strain, a film's plane can split equal vibrations, and so their share. A negative frequency is an imaginary one. A polar distortion is one that allows a polarisation which the ions on their ideal sites wouldn't, and may be only a dopant's off-centring. Shifts are from the nearest ideal sites, less the anions' mean shift. Their polarisation has no part from the electrons, and includes that of the atoms that move around a dopant or vacancy, which isn't ferroelectricity. Space groups hold within 0.012 Å, and coordinations are Hoppe's effective ones. A cell's framework is the bonds of the cations on Ti's sites, up to 1.3 times each one's mean length. The cell counts as its phase while it keeps most of the ideal framework's bonds, gains few others, and keeps roughly its shape, so it may be tilted, distorted, or rebuilt around a dopant.", "known_errors": ["Against measurements, where the first method is judged by marks that were set beforehand. In these checks alone, a cell with any polar distortion counts as having a 1/ε of 0, since none of the measured crystals is ferroelectric.", "1/ε of titanates and KTaO₃ at room temperature, in r²SCAN+rVV10, PBEsol and the LDA: 5 values are off by a mean 46%, 61% and 32%, or with signs −43%, −61% and −12% (mark 20%). That misses. Scored again afterwards, with each polar cell's own permittivity: 5 values are off by a mean 36%, 42% and 32%, or with signs −33%, −41% and −12%.", "1/ε of rutile, titanates and BaZrO₃ under 50 K, in r²SCAN+rVV10, PBEsol and the LDA: 6 values are off by a mean 32%, 49% and 31%, or with signs −27%, −49% and −2.7% (mark 20%). That misses.", "1/ε between undoped oxides or their axes, in r²SCAN+rVV10, PBEsol and the LDA: 20 changes are off by 23%, 24% and 26% of their mean size (mark 50%); the sign is right in 20, 20 and 20 of 20 (mark 80%). That passes. Scored again afterwards, with each polar cell's own permittivity: 20 changes are off by 24%, 26% and 26% of their mean size; the sign is right in 20, 19 and 20 of 20.", "1/ε with doping or alloying, in rutile, perovskites and MgO, where Al in rutile has only a sign, in r²SCAN+rVV10, PBEsol and the LDA: 7 changes are off by 132%, 122% and 136% of their mean size (mark 50%); the sign is right in 8, 5 and 7 of 10 (mark 80%). That misses. Scored again afterwards, with each polar cell's own permittivity: 7 changes are off by 62%, 72% and 63% of their mean size; the sign is right in 8, 6 and 7 of 10.", "Whether a crystal, alloy or strained film is ferroelectric when cold, in r²SCAN+rVV10, PBEsol and the LDA: it's right in 17, 15 and 17 of 19 (mark 80%). That passes.", "Anatase's soft mode under strain, with no measurement on strained rutile, in r²SCAN+rVV10, PBEsol and the LDA: 3 changes are off by 113%, 121% and 62% of their mean size (mark 50%); the sign is right in 3, 3 and 3 of 3 (mark 100%). That misses.", "SrTiO₃'s permittivity between ±1 MV/cm at room temperature, from a fit that is probably extrapolated, and which of two directions in rutile a field lowers more, in r²SCAN+rVV10, PBEsol and the LDA: 1 value is off by 39%, 54% and 17%, or with signs 39%, 54% and 17% (mark 30%); the sign is right in 1, 1 and 1 of 1 (mark 100%). That misses.", "Undoped oxides' soft modes at room temperature, in r²SCAN+rVV10, PBEsol and the LDA: 11 values are off by a mean 17%, 27% and 15%, or with signs −14%, −27% and −9% (mark 15%). That misses.", "Lattice constants from rutile to RuO₂, IrO₂ and SnO₂, in r²SCAN+rVV10, PBEsol and the LDA: 6 changes are off by 10%, 17% and 16% of their mean size (mark 20%); the sign is right in 6, 6 and 6 of 6 (mark 100%). That passes.", "Undoped oxides' lattice constants at room temperature, in r²SCAN+rVV10, PBEsol and the LDA: 12 values are off by a mean 0.2%, 0.3% and 1.2%, or with signs −0.2%, −0.3% and −1.2% (mark 0.5%). That passes.", "Undoped oxides' optical permittivity, which for the first method is PBEsol's on its structure, in r²SCAN+rVV10, PBEsol and the LDA: 7 values are off by a mean 15%, 16% and 15%, or with signs 15%, 16% and 15% (mark 10%). That misses.", "Undoped oxides' gaps, mostly optical ones, in HSE06, the dielectric-dependent hybrid, r²SCAN+rVV10, PBEsol and the LDA: 18 values are off by a mean 8%, 6%, 29%, 42% and 40%, or with signs −2.6%, 3.0%, −29%, −42% and −40% (mark 10%); 11 changes are off by 38%, 20%, 38%, 48% and 43% of their mean size (mark 50%); the sign is right in 10, 11, 10, 9 and 10 of 11 (mark 80%). That passes.", "Undoped SrTiO₃ is slightly ferroelectric here in r²SCAN+rVV10 and PBEsol, but not in the LDA, so a change that undoes this can raise its permittivity. The real crystal isn't polar even when cold, because of its ions' quantum motion, which is left out here.", "A ferroelectric cell's permittivity is that of one frozen domain. So a dopant or strain that makes it more polar can lower it here, and yet raise it at room temperature, by bringing the Curie point nearer. No such permittivity has a check against measurements.", "A finer k-mesh moved a soft mode's force constant by up to 0.1 eV/Å² in rutile, anatase and SrTiO₃, which is about 3% of a permittivity of 100, and 30% of one of 1,000. Equivalent axes can differ by as much. Four cases were repeated whole on finer meshes, which moved their gaps by under 1%.", "In the first 63 repeats in Quantum ESPRESSO, with other potentials, PBEsol's 1/ε differed by a median 3%. Soft crystals differed more: KTaO₃'s permittivity was about 330 here and 2,500 there, and BaO's 109 and 75.", "A doped cell is one arrangement, and not an average over them. So the arrangement, and the cell's shape, can decide the sign of a change, and of a trend with the share.", "The learned potential slightly favours polar forms. Of the first 135 cells that were searched again from another seed, two ended lower, by 1 and 4 meV per formula unit. "], "doubts": ["Some of these results are doubtful; see the notes after them."], "static_permittivity_normal_to_the_film": {"r²SCAN+rVV10": 73.7, "PBEsol": 67.7, "LDA": 85.7}, "static_permittivity_along_a_b_c": {"r²SCAN+rVV10": [56.3, 59.6, 73.7], "PBEsol": [57.1, 61.6, 67.7], "LDA": [56.0, 61.0, 85.7]}, "mean_static_permittivity": {"r²SCAN+rVV10": 63.2, "PBEsol": 62.1, "LDA": 67.5}, "principal_static_permittivities": {"r²SCAN+rVV10": [49.0, 65.5, 75.1], "PBEsol": [51.1, 65.8, 69.5], "LDA": [52.8, 64.1, 85.8]}, "optical_permittivity_along_a_b_c": {"PBEsol on the r²SCAN+rVV10 structure": [5.35, 5.35, 5.55], "PBEsol": [5.33, 5.32, 5.51], "LDA": [5.42, 5.41, 5.62]}, "normal to the film": {"static_permittivity's_numerical_range": {"r²SCAN+rVV10": [70.8, 77.1], "PBEsol": [65.1, 70.8], "LDA": [81.7, 90.3]}, "permittivity_between_fields_of_±1_MV_per_cm": {"r²SCAN+rVV10": 159, "PBEsol": 172, "LDA": 124}, "polarisation_gained_in_each_field_uC_per_cm2": {"r²SCAN+rVV10": [23.11, 4.92], "PBEsol": [25.57, 4.73], "LDA": [16.38, 5.45]}, "energy_stored_in_each_field_J_per_cm3": {"r²SCAN+rVV10": [2.52, 2.28], "PBEsol": [2.26, 2.2], "LDA": [8.2, 2.47]}}, "soft_mode_along_a_b_c_per_cm": {"r²SCAN+rVV10": [160, 56, 119], "PBEsol": [67, 57, 114], "LDA": [68, 56, 113]}, "its_share_of_the_ions'_permittivity": {"r²SCAN+rVV10": [0.13, 0.2, 0.37], "PBEsol": [0.15, 0.25, 0.25], "LDA": [0.12, 0.26, 0.26]}, "the_cell's_lowest_and_highest_optical_vibration_per_cm": {"PBEsol": [57, 805]}, "gap_eV": {"r²SCAN+rVV10": 3.03, "PBEsol": 2.66, "LDA": 2.59, "HSE06": 4.17, "dielectric-dependent hybrid": 4.32}, "dielectric-dependent_hybrid's_share_of_exact_exchange": 0.185, "space_group": {"r²SCAN+rVV10": "P1, with a polar distortion", "PBEsol": "P1, with a polar distortion", "LDA": "P1, with a polar distortion"}, "a_b_c_A": {"r²SCAN+rVV10": [4.032, 4.032, 3.902], "PBEsol": [4.026, 4.026, 3.892], "LDA": [3.986, 3.986, 3.856]}, "angles_deg": {"r²SCAN+rVV10": [90.0, 90.1, 90.0], "PBEsol": [90.0, 90.1, 90.0], "LDA": [89.9, 90.1, 90.0]}, "volume_per_formula_unit_A3": {"r²SCAN+rVV10": 63.43, "PBEsol": 63.09, "LDA": 61.27}, "mean_polar_shift_of_Ti_along_a_b_c_A": {"r²SCAN+rVV10": [-0.114, 0.115, -0.048], "PBEsol": [-0.123, 0.125, -0.053], "LDA": [-0.11, 0.11, -0.038]}, "polarisation_of_the_ions'_shifts_by_formal_charges_uC_per_cm2": {"r²SCAN+rVV10": 21.8, "PBEsol": 24.5, "LDA": 22.0}, "mean_angle_at_the_anions_that_join_octahedra_deg": {"r²SCAN+rVV10": 165.1, "PBEsol": 163.9, "LDA": 163.6}, "as_a_film": {"normal_along_a_b_c": [0.0, 0.0, 1.0], "mean_stress_in_the_plane_GPa": {"r²SCAN+rVV10": 4.6, "PBEsol": 4.3, "LDA": 4.9}, "energy_over_the_stress-free_cell_meV_per_formula_unit": {"r²SCAN+rVV10": 48.8, "PBEsol": 43.3, "LDA": 50.5}}, "what_explains_them_in_r²SCAN+rVV10": {"by_element": {"Sr": {"mean_bond_A": 2.749, "shortest_bond_A": 2.576, "coordination": 10.3, "largest_shift_A": 0.17, "mean_PBEsol_born_charge_along_a_b_c_e": [2.56, 2.57, 2.49]}, "Zr": {"mean_bond_A": 2.076, "shortest_bond_A": 2.048, "coordination": 5.9, "largest_shift_A": 0.08, "mean_PBEsol_born_charge_along_a_b_c_e": [6.39, 6.39, 6.51]}, "Ti": {"mean_bond_A": 1.942, "shortest_bond_A": 1.861, "coordination": 5.3, "largest_shift_A": 0.21, "mean_PBEsol_born_charge_along_a_b_c_e": [5.9, 5.9, 6.58]}, "O": {"largest_shift_A": 0.29, "mean_PBEsol_born_charge_along_a_b_c_e": [-2.86, -2.86, -3.02]}}, "framework's_bonds": {"ideal": 24, "lost": 0, "new": 0}, "valence_edge": {"over_the_mean_potential_at_the_oxygen_cores_eV": 121.98, "elements'_shares": {"O": 0.97}}, "conduction_edge": {"over_the_mean_potential_at_the_oxygen_cores_eV": 125.01, "elements'_shares": {"Ti": 0.83, "Zr": 0.08, "O": 0.06}}}, "changes": {"from": "perovskite SrTiO₃ with 1 Zr for Ti in 4 formula units, as a (001) film at 0% biaxial strain", "1000 over the static permittivity normal to the film": {"r²SCAN+rVV10": -6.7, "PBEsol": -4.9, "LDA": -5.3, "methods_agree_on_the_sign": "yes"}, "1000 over the mean static permittivity": {"r²SCAN+rVV10": 2.9, "PBEsol": 2.1, "LDA": 4.3, "methods_agree_on_the_sign": "yes"}, "the permittivity between fields of ±1 MV/cm normal to the film": {"r²SCAN+rVV10": 107.6, "PBEsol": 119.9, "LDA": 54.1, "methods_agree_on_the_sign": "yes"}, "the gap, in eV": {"r²SCAN+rVV10": 0.32, "PBEsol": 0.27, "LDA": 0.35, "HSE06": 0.33, "dielectric-dependent hybrid": 0.37, "methods_agree_on_the_sign": "yes"}}, "r²SCAN+rVV10_structure": {"cell_A": [[4.032, 4.032, 0.0], [4.032, -4.032, 0.0], [0.009, 0.0, -7.803]], "fractional_positions": {"Sr": "0.0004 0.9826 0.4965; 0.0023 0.9901 0.0089; 0.4999 0.4800 0.4968; 0.4974 0.4929 0.0090", "Zr": "0.9991 0.4958 0.7499", "Ti": "0.9993 0.4741 0.2499; 0.4997 0.9945 0.7566; 0.5014 0.9749 0.2560", "O": "0.9531 0.5183 0.4888; 0.0464 0.5201 0.0094; 0.2342 0.2246 0.7258; 0.5437 0.0145 0.4948; 0.2452 0.2590 0.2685; 0.4573 0.0063 0.9990; 0.2807 0.7398 0.7242; 0.2565 0.7603 0.2719; 0.7191 0.2707 0.7708; 0.7644 0.7856 0.7701; 0.7568 0.2574 0.2259; 0.7431 0.7585 0.2272"}}, "notes_on_the_results": {"doubts": ["The dopants have one of several orientations to the film, the same at every strain. In the stress-free cell, PBEsol's permittivity is 52.5 normal to this plane, and 52.5 to 111 over the planes that are equivalent without dopants or distortions.", "In r²SCAN+rVV10 and PBEsol a field of 1 MV/cm seems to switch the cell to another polarisation or form, which may even lie slightly lower, so the permittivity between the fields includes that jump, and may not be reversible.", "In the LDA a field of 1 MV/cm polarises it over 50% more than its static permittivity would, so it's probably driven into or near another form, and may not come back.", "In r²SCAN+rVV10, PBEsol and the LDA the cell is polar, so its permittivity may be a frozen ferroelectric's, and far from that at room temperature."]}, "run_times": ["a search with the learned potential PET-MAD, 2 runs (20 atoms): 56 to 127 s each on 16 vCPUs (AMD EPYC, Intel Xeon).", "PBEsol relaxation in VASP, 7 runs (20 atoms): 199 to 1,094 s each on 16 vCPUs (AMD EPYC, Intel Xeon).", "PBEsol forces on displaced atoms in VASP, 14 runs (20 atoms): 683 to 1,348 s each on 16 vCPUs (AMD EPYC, Intel Xeon).", "r²SCAN+rVV10 relaxation in VASP, 3 runs (20 atoms): 583 to 1,253 s each on 16 vCPUs (AMD EPYC, Intel Xeon).", "PBEsol permittivity and Born charges by perturbation theory in VASP, 3 runs (20 atoms): 682 to 925 s each on 16 vCPUs (AMD EPYC).", "r²SCAN+rVV10 forces on displaced atoms in VASP, 17 runs (20 atoms): 434 to 1,084 s each on 16 vCPUs (AMD EPYC, Intel Xeon).", "r²SCAN+rVV10 relaxation under constant forces in VASP, 7 runs (20 atoms): 692 to 1,415 s each on 16 vCPUs (AMD EPYC).", "r²SCAN+rVV10 levels on a fine mesh in VASP (20 atoms): 375 s on 16 vCPUs (AMD EPYC).", "PBEsol relaxation under constant forces in VASP, 3 runs (20 atoms): 299 to 1,239 s each on 16 vCPUs (AMD EPYC).", "PBEsol levels on a fine mesh in VASP, 3 runs (20 atoms): 179 to 244 s each on 16 vCPUs (AMD EPYC, Intel Xeon).", "LDA relaxation in VASP, 2 runs (20 atoms): 374 to 567 s each on 16 vCPUs (AMD EPYC).", "LDA forces on displaced atoms in VASP, 7 runs (20 atoms): 99 to 821 s each on 16 vCPUs (AMD EPYC, Intel Xeon).", "LDA permittivity and Born charges by perturbation theory in VASP (20 atoms): 722 s on 16 vCPUs (AMD EPYC).", "LDA relaxation under constant forces in VASP, 2 runs (20 atoms): 198 to 525 s each on 16 vCPUs (AMD EPYC).", "LDA levels on a fine mesh in VASP (20 atoms): 179 s on 16 vCPUs (AMD EPYC).", "HSE06 single point in VASP, 2 runs (20 atoms): 328 to 494 s each on 32 vCPUs (AMD EPYC, Intel Xeon).", "dielectric-dependent hybrid single point in VASP (20 atoms): 360 s on 32 vCPUs (AMD EPYC)."]}